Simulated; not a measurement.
{"fragment": "SiI2N(CH3)2", "formula": "SiC2H6NI2", "face": "C54-TiSi₂(131)", "about": "Part of a network of reactions for the thermal atomic layer deposition of TiSi2 on itself. The slab was cut from the crystal at rev-vdW-DF2's lattice (a = 4.805, b = 8.267, c = 8.541 Å), and is 7.5 Å thick, with its lowest 50% of atoms held and Si and Ti outermost. In rev-vdW-DF2 its surface energy is 10% above that of the lowest face that was tried, (111), at chemical potentials midway between those of the film's equilibria with its two neighbouring solids. In rev-vdW-DF2's tests of this slab with Cl, CO and an adatom, a finer k-mesh than the energies' moved an energy of adsorption by up to 0.01 eV (0.8%), a wider cell (where the site was the same) by 0.008 eV (0.5%), and more held layers by 0.01 eV (0.7%), where the percentages are of those energies' mean size. By rev-vdW-DF2's static energies this ending would take up more Si even at the film's Si-poor limit, so a lone fragment here binds to a face that would probably be partly covered. The film is taken to be this form of the crystal, though it may grow in another, or be amorphous.", "method": "Plane-wave PAW DFT. rev-vdW-DF2 made the structures and vibrations, from starts that learned potentials proposed, and r²SCAN+rVV10, optB88-vdW and RPBE are single points on those structures. optB88-vdW is close kin to rev-vdW-DF2, so their agreement shows little, and RPBE has no dispersion, so it binds large fragments too weakly. A star marks what is adsorbed. Each fragment is alone in its cell on a clean face, where a film that grows is crowded and rough. Energies are electronic, with no zero-point energy unless they say so. The slab is Ti24Si48, with its lowest 36 atoms held, in a cell of 1.11 nm² by 25 Å, with a dipole correction. Its k-mesh is 2×2 shifted for structures and 3×3 shifted for energies, which are extrapolated from a Gaussian smearing of 0.2 eV. Each energy had a search for lower electronic states. rev-vdW-DF2's also tested for a magnet, and the other methods have spin only where it found one. Free molecules and solids were relaxed in rev-vdW-DF2 too, in cells and meshes of their own, and each method has one cutoff for them and the slab. Atoms count as bonded within 1.22 times the sum of their covalent radii plus 0.1 Å, and hollows of different stacking aren't told apart. Wavenumbers are with the slab held still, so by the reduced mass the stretch of a bond to one of its atoms is too low, by up to about half where that atom is much the lighter.", "search": "The learned potential PET-MAD relaxed 112 starts, which were made by docking it at random sites. It then tried 96 changes to the lowest. Another learned potential relaxed 144 more starts. DFT relaxed 6 of the proposed structures. Its state came from none of those searches' starts, but from a second search or a saddle's descent.", "known_errors": ["Against 9 binding energies of H, O and small molecules on Ru, Rh and Ir, derived from measurements, the mean absolute error was 0.33 eV (29% of the mean size) in rev-vdW-DF2, 0.49 (43%) in r²SCAN+rVV10, 0.33 (29%) in optB88-vdW and 0.29 (25%) in RPBE. In rev-vdW-DF2, all of them were too strong. RPBE's error is mostly that of NH₃ and two alkanes, which it binds too weakly or not at all. In rev-vdW-DF2, 7 differences between them of over 0.2 eV (0.61 on average) were 25% off, and 100% had the right sign. So rev-vdW-DF2 missed our pass mark (0.2 eV and 25%, with differences under 50% off and 85% right in sign). Trends between faces are barely tested. No measured case had a halogen, a precursor or a large ligand, or was on Mo or a compound.", "A random 75 early fragments were searched again, about three times as hard and from another seed. In rev-vdW-DF2 that found a state over 0.1 eV lower (3% of a mean formation energy) in 6 of them, by at most 0.8 eV. The larger ones among them had had about 50 to 65 starts on PET-MAD, where later ones have 112."], "first_starts_that_became_something_else_on_PET-MAD": {"SiN(CH3)2* + 2 I*": 45, "SiIN(CH3)2* + I*": 36}, "in_rev-vdW-DF2": {"bonded": "N to 1 Ti; Si to 2 Ti; I to 1 Ti", "bonds_to_the_slab_Å": {"N5–Ti(s)": [2.21], "Si10–Ti(s)": [2.56, 2.87], "I12–Ti(s)": [2.79]}, "own_bonds_Å": {"C1–N5": 1.49, "N5–C6": 1.49, "N5–Si10": 1.88, "Si10–I11": 2.55, "Si10–I12": 2.97}, "bader_charge_e": -0.71, "bader_charges_e": {"C1": 0.28, "N5": -1.4, "C6": 0.27, "Si10": 0.91, "I11": -0.45, "I12": -0.45}, "work_function_eV": {"clean": 4.38, "with_it": 4.51}, "d_band_centre_of_the_bonded_atoms_when_clean_eV": 1.04, "largest_move_of_a_slab_atom_Å": 0.11, "wavenumbers_cm-1": "27 28 36 45 59 92 107 140 164 176 194 267 296 301 347 381 457 520 874 991 1070 1080 1130 1195 1385 1412 1417 1427 1435 1446 2912 2916 2976 2982 3012 3048", "poses_and_their_eV_above_it_on_the_structures_mesh": [["N to 1 Ti; Si to 2 Ti; I to 1 Ti", 0.0], ["N to 1 Ti; Si to 1 Si and 1 Ti; I to 1 Ti", 0.28], ["N to 1 Ti; Si to 1 Si and 1 Ti; I to 1 Ti", 0.56]], "structure_Å": "C1 0.00 0.00 2.97; H2 0.01 -0.38 4.01; H3 0.11 1.10 2.99; H4 -0.96 -0.25 2.50; N5 1.14 -0.57 2.20; C6 2.38 -0.06 2.85; H7 2.36 -0.28 3.93; H8 3.28 -0.53 2.43; H9 2.44 1.03 2.70; Si10 1.21 -2.41 1.82; I11 2.26 -3.43 3.91; I12 -1.58 -3.04 2.61; Ti(s) 1.05 -0.17 0.03; Ti(s) 1.93 -3.12 -0.54; Ti(s) -2.59 -3.41 0.04"}, "doubts": ["Some of these results are doubtful; see the notes after them."], "notes_on_the_results": {"doubts": ["In DFT 3 of its 6 starts didn't stay whole, and the lowest of those became SiIN(CH3)2* + I*, so this minimum may be a high and short-lived one, whose energy is no guide to how strongly the face binds it."]}, "run_times": ["a search for a fragment's poses with the learned potential PET-MAD (84 atoms): 668 s on 16 vCPUs (Intel Xeon).", "relaxations with a learned potential, and not DFT (84 atoms): 32 s on one shared H100.", "rev-vdW-DF2 relaxation of a slab, 7 runs (72 to 84 atoms): 24 to 356 s each on 16 vCPUs (AMD EPYC, Intel Xeon).", "rev-vdW-DF2 single point on a slab, with a search for lower electronic states, 3 runs (72 to 84 atoms): 14 to 344 s each on 16 vCPUs (AMD EPYC).", "r²SCAN+rVV10 single point on a slab, with a search for lower electronic states, 2 runs (72 to 84 atoms): 104 to 142 s each on 16 vCPUs (AMD EPYC, Intel Xeon).", "optB88-vdW single point on a slab, with a search for lower electronic states, 2 runs (72 to 84 atoms): 31 to 50 s each on 16 vCPUs (AMD EPYC, Intel Xeon).", "RPBE single point on a slab, with a search for lower electronic states, 2 runs (72 to 84 atoms): 40 to 92 s each on 16 vCPUs (Intel Xeon).", "rev-vdW-DF2 force constants of an adsorbate by finite differences in the DFT code, 2 runs (84 atoms): 431 to 433 s each on 16 vCPUs (AMD EPYC, Intel Xeon)."]}